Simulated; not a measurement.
{"formula": "Ca2Ta2O7", "space_group": "C2/m", "property": "electric field gradients and quadrupole couplings", "method": {"name": "r²SCAN", "program": "dft", "known_error": "In our tests on 74 crystals, 83 quadrupole couplings of various elements lay typically 10% from the measured ones, and within 25% four times in five, though small ones can be far off."}, "notes": ["The gradients are for atoms at rest. Vzz is the tensor's principal value of largest size. A coupling is the size of eQVzz/h, for the isotope's tabulated quadrupole moment Q (Stone, IAEA, INDC(NDS)-0833, 2021). A site's number counts its element's sites in the structure's order.", "Spin–orbit coupling is left out, which can move the gradients at and beside Ta. In our tests it moved some heavy elements' by next to nothing, and Bi's in Bi₂Se₃ by over half.", "The remaining notes are on the crystal's structure and ground state.", "In a wide-gap oxide of Ti, V, Nb, Ta, Mo or W, the gap in r²SCAN is typically 0 to 15% below the measured edge of absorption, by our tests."], "caution": "The crystal's structure or ground state is in some doubt; see the notes after the results.", "values": {"sites": {"Ca": {"Vzz_1e21_V_per_m2": -1.76, "asymmetry": 0.72, "isotope": "43Ca", "quadrupole_coupling_size_MHz": 1.74, "highest_NQR_line_MHz": 0.352}, "Ta": {"Vzz_1e21_V_per_m2": 11.3, "asymmetry": 0.53, "isotope": "181Ta", "quadrupole_coupling_size_MHz": 865, "highest_NQR_line_MHz": 180}, "O1": {"Vzz_1e21_V_per_m2": 2.16, "asymmetry": 0.57, "Vzz_axis": "towards a neighbouring Ta", "isotope": "17O", "quadrupole_coupling_size_MHz": 1.34, "highest_NQR_line_MHz": 0.38}, "O2": {"Vzz_1e21_V_per_m2": -1.53, "asymmetry": 0.47, "Vzz_axis": "along b", "isotope": "17O", "quadrupole_coupling_size_MHz": 0.948, "highest_NQR_line_MHz": 0.274}, "O3": {"Vzz_1e21_V_per_m2": 0.66, "asymmetry": 0.43, "Vzz_axis": "at 36° to its shortest bond (to Ta)", "isotope": "17O", "quadrupole_coupling_size_MHz": 0.41, "highest_NQR_line_MHz": 0.119}}}, "structure": {"cell": {"a": 6.709, "b": 9.698, "c": 5.514, "beta": 100.68}, "sites": [["Ca", "4g", 0, 0.3122, 0], ["Ta", "4i", 0.255, 0, 0.3906], ["O", "2c", 0, 0, 0.5], ["O", "4i", 0.4345, 0, 0.707], ["O", "8j", 0.2265, 0.1588, 0.2055]], "relaxed_in": "r²SCAN", "starting_structure": "a calculated one from the Alexandria database"}, "ground_state": {"method": "r²SCAN", "program": "dft", "energy_above_hull_meV_per_atom": 58, "magnetic_order": "none"}, "notes_on_the_results": {"notes": ["By Löwdin's projections, O1's p orbital along the axis of Vzz holds 1.59 electrons, and the two across it 1.69 each on average; O2's p orbital along the axis of Vzz holds 1.72 electrons, and the two across it 1.65 each on average; O3's p orbital along the axis of Vzz holds 1.63 electrons, and the two across it 1.66 each on average. These counts move charge from anions to cations, so they compare only between sites with like neighbours, and to about 0.03 electron. In our tests an imbalance of under 0.2 electron followed the gradient poorly.", "The remaining notes are on the crystal's structure and ground state.", "The crystal lies 58 meV per atom above another structure of this formula, one built by analogy with a form of Ca₂Nb₂O₇, in space group P2_1.", "Another structure of this formula, a measured one (COD 1001177) in space group Fd-3m, lies 42 meV per atom below the crystal."]}, "run_times": {"this_property": ["r²SCAN single point with electric field gradients (11 atoms, 240 k-points): 14 s on 4 vCPUs (AMD EPYC).", "r²SCAN single point (11 atoms, 240 k-points): 30 s on 4 vCPUs (Intel Xeon).", "Together these used 2.9 vCPU-minutes."]}}